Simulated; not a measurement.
{"formula": "LiBa2Ge3", "space_group": "Fddd", "property": "relaxed structure and formation energy", "method": {"name": "r²SCAN", "program": "dft", "known_error": "On alloys and other crystals with few anions or none in our tests, it missed measured formation enthalpies by 0.05 eV per atom and volumes by 1.5% on average. Its competing phases and elements may have used any of our builds. Put on one zero, their energies agreed within 0.13 meV per atom in nine of ten, but about one magnetic run in fifty ended in another state."}, "notes": ["A learned potential took the relaxation's first steps, and DFT finished it. No distortion of lower symmetry was looked for, except any that an order of spins or orbitals brings, so the crystal may be unstable against one.", "The hull is built from a list of measured and predicted phases of these elements, in the same method. Most of those were relaxed by a learned potential and then loosely by DFT, which in a few left the potential's cell as it was.", "A label such as Ba1 counts that element's sites, in the structure's order.", "The formation energy is relative to bcc Li, bcc Ba and diamond Ge."], "caution": "Some of these results are doubtful; see the notes after them.", "structure": {"origin_choice": 2, "cell": {"a": 8.888, "b": 15.449, "c": 19.618}, "sites": [["Li", "16f", 0.125, 0.2928, 0.125], ["Ba", "16g", 0.125, 0.125, 0.0008], ["Ba", "16g", 0.125, 0.125, 0.5023], ["Ge", "16f", 0.125, 0.4622, 0.125], ["Ge", "32h", 0.119, 0.2938, 0.8791]], "relaxed_in": "r²SCAN", "before_relaxation": {"source": "a calculated one from the Materials Project", "space_group": "Fddd", "origin_choice": 2, "cell": {"a": 8.895, "b": 15.456, "c": 19.69}, "sites": [["Li", "16f", 0.125, 0.2929, 0.125], ["Ba", "16g", 0.125, 0.125, 0.0009], ["Ba", "16g", 0.125, 0.125, 0.5022], ["Ge", "16f", 0.125, 0.462, 0.125], ["Ge", "32h", 0.1193, 0.2936, 0.8789]]}}, "values": {"formation_energy_eV_per_atom": -0.672, "energy_above_hull_meV_per_atom": 0, "cohesive_energy_eV_per_atom": 3.55, "band_gap_eV": 0.18, "gap_is_direct": false, "least_direct_gap_eV": 0.22, "density_g_per_cm3": 4.93, "volume_Å3_per_atom": 28.06, "magnetic_order": "none", "dimensions_of_bonding": 3, "is_polar": false, "nearest_neighbours_Å": {"Ge–Ge": 2.51, "Li–Ge": 2.62, "Ba–Ge": 3.42}, "neighbours": {"Li": "3 Ge (1 at 2.62 and 2 at 2.64 Å) and 6 Ba (4 at 3.56 and 2 at 3.58 Å)", "Ba1": "8 Ge at 3.51 to 3.62 Å and 4 Li at 3.56 Å", "Ba2": "10 Ge at 3.42 to 3.67 Å and 2 Li at 3.58 Å", "Ge1": "2 Ge at 2.51 Å, 1 Li at 2.62 Å and 6 Ba (2 at 3.48, 2 at 3.58 and 2 at 3.60 Å)", "Ge2": "2 Ge at 2.51 and 2.52 Å, 1 Li at 2.64 Å and 6 Ba at 3.42 to 3.67 Å"}, "lowest_mixture_of_other_formulas": [{"formula": "LiBaGe2", "space_group": "Pnma", "share_of_atoms": 0.667, "formation_energy_eV_per_atom": -0.62, "structure_is_from": "the Materials Project"}, {"formula": "BaGe", "space_group": "Cmcm", "share_of_atoms": 0.333, "formation_energy_eV_per_atom": -0.719, "structure_is_from": "the Materials Project"}], "energy_above_that_mixture_meV_per_atom": -18}, "notes_on_the_results": {"notes": ["With a gap as narrow as this crystal's, r²SCAN can put the wrong valley lowest, as it does in Ge.", "Another structure of this formula, one built by analogy with a form of LiSr₂Ge₃, in space group Fmmm, lies 4 meV per atom above the crystal, which counts as a tie, and has nearly the same volume.", "The relaxed crystal is itself among the listed phases, one from the Materials Project, and the Materials Project or the COD lists a sample in its space group.", "No moments survive from a start with parallel spins.", "The band gap is indirect, from a point near k = (0, 0, 0.33) to a point near k = (0.23, 0, 0). At their nearest, the two edges' k-points lie 0.19 Å⁻¹ apart. The least direct gap lies at a point near k = (0, 0, 0.17). Here k is in the reciprocal axes of the conventional cell.", "In r²SCAN, a gap as narrow as this crystal's is often half the real one, or less."]}, "run_times": {"relaxation_and_ground_state": ["The learned potential PET-MAD, first guess at the structure, which DFT may not use (24 atoms): 15 s on 4 vCPUs (AMD EPYC).", "r²SCAN single point, 3 runs (24 atoms): from 11 s (75 k-points) to 15 s (3×3×3 k-mesh, spin-polarised) on 16 vCPUs (AMD EPYC), summing to 38 s.", "r²SCAN single point (24 atoms, 3×3×3 k-mesh, light settings): 16 s on 4 vCPUs (AMD EPYC).", "r²SCAN relaxation (24 atoms, 32 k-points, 5 steps): 20 s on 16 vCPUs (AMD EPYC).", "r²SCAN single point with band energies, 4 runs (24 atoms, 32 k-points): from 11 s (bands at 8 k-points) to 27 s (bands at 53 k-points) on 16 vCPUs (AMD EPYC), summing to 71 s.", "Together these used 36 vCPU-minutes."]}}